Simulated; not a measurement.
{"formula": "Bi2CoSnO6", "space_group": "P2_1/c", "property": "Mössbauer parameters", "of": {"nucleus": "119Sn"}, "method": {"name": "r²SCAN", "program": "dft", "known_error": "In our tests its isomer shifts missed 27 measured ones by 0.12 mm/s on average, and its splittings were typically a quarter off, and too large for tin(II)."}, "notes": ["The parameters are for atoms at rest. Velocities are for the γ ray of 23.87 keV. They are calculated without the U, on the structure and in the magnetic order that r²SCAN+U gave. The splitting has the sign of eQVzz, for the excited level's tabulated quadrupole moment Q of −132 mb (Stone, IAEA, INDC(NDS)-0833, 2021).", "The hyperfine field rests on the calculated magnetic order, leaves out its orbital and dipolar parts, and isn't given as a value. At Sb in Pd₂MnSb it was 15% too large (Phys. Rev. C 13, OSTI 7362589).", "The isomer shift is against CaSnO₃ or SnO₂, from the density at the nucleus by a straight line that is fitted to the measured shifts of 27 sites. How well it ranks similar crystals hasn't been tested.", "Spin–orbit coupling is left out, which can move the gradients at and beside Bi and Sn. In our tests it moved some heavy elements' by next to nothing, and Bi's in Bi₂Se₃ by over half.", "The gradients are those of the magnetic state, whose order, uneven filling of the orbitals or slight distortion can give a site a gradient or an asymmetry that the structure's symmetry forbids.", "A range runs over a site's atoms, which the magnetic state makes differ.", "The remaining notes are on the crystal's structure and ground state.", "In our tests on oxides, the gap in r²SCAN with a U missed measured ones by 0.5 eV on average, and was about as often too wide as too narrow.", "With spin–orbit coupling a gap in r²SCAN+U is usually too narrow, so it needn't be nearer the real one than the gap without.", "r²SCAN+U can choose the wrong magnetic order, or give one to a crystal that really has none."], "caution": "The crystal's structure or ground state is in some doubt; see the notes after the results.", "structure": {"cell": {"a": 5.52, "b": 5.895, "c": 9.603, "beta": 124.59}, "sites": [["Bi", "4e", 0.2408, 0.0475, 0.751], ["Co", "2a", 0, 0, 0], ["Sn", "2d", 0.5, 0, 0.5], ["O", "4e", 0.1361, 0.1825, 0.4506], ["O", "4e", 0.2743, 0.696, 0.4475], ["O", "4e", 0.3668, 0.0367, 0.2507]], "relaxed_in": "r²SCAN+U (U = 2.3 eV on Co)", "starting_structure": "a calculated one from the Alexandria database"}, "values": {"sites": {"Sn": {"isomer_shift_mm_per_s": 0.23, "quadrupole_splitting_mm_per_s": -0.16, "Vzz_1e21_V_per_m2": 1.83, "asymmetry": {"from": 0.62, "to": 0.64}, "Vzz_axis": "at 36° to its shortest bond (to O)", "contact_hyperfine_field_T": null}}}, "ground_state": {"method": "r²SCAN+U", "program": "dft", "energy_above_hull_meV_per_atom": 50, "magnetic_order": "antiferromagnetic"}, "notes_on_the_results": {"notes": ["At Sn the calculation gives a contact hyperfine field of size 2.8 to 4.6 T.", "By Löwdin's projections, Sn's valence shell holds 0.86 s and 1.55 p electrons, of which the p orbital along the axis of Vzz holds 0.51 electrons, and the two across it 0.52 each on average. These counts move charge from anions to cations, so they compare only between sites with like neighbours, and to about 0.03 electron. In our tests an imbalance of under 0.2 electron followed the gradient poorly. In a few test crystals an s electron was worth about +3.6 mm/s of shift, and a p electron −0.4.", "The remaining notes are on the crystal's structure and ground state.", "The electrons with a U may settle in several states, and this is the lowest that a search found in this cell.", "The ground state's band edges weren't searched for again with spin–orbit coupling, so its gap with that may be too wide."]}, "run_times": {"this_property": ["r²SCAN single point, 3 runs (40 atoms, spin-polarised): from 61 s (16 k-points) to 4.2 min (80 k-points) on 16 vCPUs (AMD EPYC), summing to 8.4 min.", "r²SCAN single point with electric field gradients (40 atoms, 80 k-points, spin-polarised): 3.0 min on 16 vCPUs (AMD EPYC).", "Together these used 3.0 vCPU-hours."]}}